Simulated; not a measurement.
{"formula": "Ta6NiGa2", "space_group": "P-62m", "property": "electric field gradients and quadrupole couplings", "method": {"name": "r²SCAN", "program": "our DFT code", "known_error": "In our tests on 74 crystals, 83 quadrupole couplings of various elements lay typically 10% from the measured ones, and within 25% four times in five, though small ones can be far off."}, "notes": ["The gradients are for atoms at rest. Vzz is the tensor's principal value of largest size. A coupling is the size of eQVzz/h, for the isotope's tabulated quadrupole moment Q (Stone, IAEA, INDC(NDS)-0833, 2021). A site's number counts its element's sites in the structure's order.", "Spin–orbit coupling is left out, which can move the gradients at and beside Ta. In our tests it moved some heavy elements' by next to nothing, and Bi's in Bi₂Se₃ by over half.", "The gradient at Ni is less sure than the known error says. In our repeats of gradients over 0.3 × 10²¹ V/m² that passed our other checks, our DFT code's and VASP's sizes differed by over a quarter at 17 of 48 sites of Ni and 12 of 44 of Ir, against 4% of all others."], "caution": "Some of these results are doubtful; see the notes after them.", "structure": {"cell": {"a": 7.081, "c": 3.422}, "sites": [["Ta", "3f", 0.4054, 0, 0], ["Ta", "3g", 0.7479, 0, 0.5], ["Ni", "1a", 0, 0, 0], ["Ga", "2d", "1/3", "2/3", 0.5]], "relaxed_in": "r²SCAN", "starting_structure": "a calculated one from the Alexandria database"}, "values": {"sites": {"Ta1": {"Vzz_1e21_V_per_m2": 19.9, "asymmetry": 0.15, "isotope": "181Ta", "quadrupole_coupling_size_MHz": 1528, "highest_NQR_line_MHz": 327}, "Ta2": {"Vzz_1e21_V_per_m2": 7.64, "asymmetry": 0.88, "isotope": "181Ta", "quadrupole_coupling_size_MHz": 586, "highest_NQR_line_MHz": 115}, "Ni": {"Vzz_1e21_V_per_m2": -0.26, "asymmetry": 0.0, "isotope": "61Ni", "quadrupole_coupling_size_MHz": 1.04, "highest_NQR_line_MHz": 0.518}, "Ga": {"Vzz_1e21_V_per_m2": 5.5, "asymmetry": 0.0, "Vzz_axis": "along c", "isotope": "69Ga", "quadrupole_coupling_size_MHz": 22.7, "highest_NQR_line_MHz": 11.4}}}, "ground_state": {"method": "r²SCAN", "program": "our DFT code", "energy_above_hull_meV_per_atom": 34, "magnetic_order": "none"}, "notes_on_the_results": {"notes": ["By Löwdin's projections, Ga's p orbital along the axis of Vzz holds 0.82 electrons, and the two across it 0.95 each on average. These counts move charge from anions to cations, so they compare only between sites with like neighbours, and to about 0.03 electron. In our tests an imbalance of under 0.2 electron followed the gradient poorly.", "At Ta1, Ta2 and Ni, a coarser mesh of k-points may change the gradient by up to a quarter, or by 0.04 × 10²¹ V/m² where it is small.", "Where the asymmetry is near 1, Vzz's sign and axis say little."]}, "run_times": {"this_property": ["Our DFT code, r²SCAN single point with electric field gradients (9 atoms, 3,456 k-points): 24 s on 16 vCPUs (AMD EPYC).", "Our DFT code, r²SCAN single point with electric field gradients (9 atoms, 1,539 k-points): 36 s on 4 vCPUs (AMD EPYC).", "Our DFT code, r²SCAN single point (9 atoms, 735 k-points): 31 s on 4 vCPUs (AMD EPYC).", "Together these used 11 vCPU-minutes."]}}